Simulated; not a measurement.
{"formula": "HfRh4Zn2Ga", "space_group": "P4/mmm", "property": "surface energy and work function", "of": {"face": "(1 0 1)", "terminations": ["2 Zn, with Rh at 0.84 Å beneath it as cut", "Rh, with Rh at 0.08 Å and HfGa at 0.92 Å beneath it as cut"]}, "method": {"name": "r²SCAN on a slab", "program": "dft", "known_error": "In our r²SCAN tests, work functions were 0.2 eV too low on average and up to 0.7 (37 faces of 16 crystals), and five elements' mean surface energies within 21% of measurement; compounds' are untested."}, "notes": ["The surface stress is rough: in our test on one face of a metal, it went from 0.8 to 1.9 N/m with the mesh and the thickness.", "The cut breaks 24.8 Rh–Zn (2.60 to 2.69 Å), 15.5 Rh–Rh (2.94 to 3.03 Å), 9.3 Hf–Zn (3.03 to 3.08 Å), 9.3 Zn–Ga (3.03 to 3.08 Å), 6.2 Hf–Rh (2.69 Å) and 6.2 Rh–Ga (2.60 Å) bonds per nm², for the two new faces together.", "The slab's two sides differ, so its energy and stress are their means, and any pair of numbers is in the order of the terminations.", "The slab is bare and stoichiometric. A learned potential (PET-OMat) chose its cut and starting positions, from which r²SCAN relaxed it, with its middle held. A reconstruction may have been missed, and no other thickness was tried.", "The values leave out spin–orbit coupling."], "structure": {"cell": {"a": 4.292, "c": 6.166}, "sites": [["Hf", "1a", 0, 0, 0], ["Rh", "4i", 0, 0.5, 0.262], ["Zn", "1b", 0, 0, 0.5], ["Zn", "1c", 0.5, 0.5, 0], ["Ga", "1d", 0.5, 0.5, 0.5]], "relaxed_in": "r²SCAN", "starting_structure": "a calculated one from the Open Quantum Materials Database", "slab": {"atoms": 24, "thickness_A": 10.6, "surface_cell": {"a": 4.29, "b": 7.51, "gamma": 90.0}}}, "values": {"mean_surface_energy_J_per_m2": 2.36, "work_function_eV": [4.37, 4.44], "mean_tensile_surface_stress_averaged_over_directions_N_per_m": 1.7, "outer_atoms_move_out_from_slab_middle_A": [{"Zn": {"least": -0.14, "greatest": -0.04}}, {"Rh": -0.18}]}, "ground_state": {"method": "r²SCAN", "program": "dft", "energy_above_hull_meV_per_atom": 0, "magnetic_order": "none"}, "notes_on_the_results": {"notes": ["Another cut of this face gives 2.3 J/m².", "Another cut of this face gives 2.31 J/m², as the mean of its two sides."]}, "run_times": {"this_property": ["The learned potential PET-OMat, first guess at the structure, which DFT may not use (8 atoms): 9 s on 4 vCPUs (AMD EPYC).", "The learned potential PET-OMat, screening and relaxations of candidate slabs, 3 runs (at most 112 atoms): from 40 s (1 face) to 3.3 min (13 faces) on 16 vCPUs (AMD EPYC), summing to 4.7 min.", "r²SCAN relaxation in a fixed cell, 6 runs (cell with vacuum): from 24 s (24 atoms, 81 k-points, 5 steps) to 2.5 min (48 atoms, 25 k-points, 5 steps) on 16 vCPUs, summing to 7.8 min.", "r²SCAN single point, 8 runs: from 21 s (16 atoms, 891 k-points) to 3.9 min (48 atoms, 56 k-points, cell with vacuum) on 16 vCPUs, summing to 10 min.", "r²SCAN single point, 3 runs (8 atoms): from 33 s (1,859 k-points) to 1.7 min (1,976 k-points) on 4 vCPUs (Intel Xeon), summing to 3.2 min.", "Together these used 6.3 vCPU-hours.", "These runs were for 6 cuts of its faces together."]}}